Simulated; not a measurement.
{"formula": "TeO2", "space_group": "P4_12_12", "property": "a dopant's or impurity's charge states, levels and formation energy", "of": {"defect": "Pb on Te's site"}, "series": ["Guests on Te's site in TeO2 (P4_12_12)", "Pb on Te's site in different crystals"], "results": {"r²SCAN": {"method": {"name": "r²SCAN supercell at one k-point, searched from several starting structures in PBEsol, corrected for its size, and set against HSE06's band edges", "program": "VASP 6.6.1 for the supercells and the alignment of the band edges, and our DFT code for the host's permittivities, gap in HSE06 and competing phases, with our own scripts for the search, the relaxations and the size correction", "known_error": "As it's run here, against 16 measured levels of s and p elements on a site (12 in Si or Ge), this method was 0.09 eV off on average, or 7% of the gap (34% at worst), where guessing mid-gap is 31% off. That passed our mark. It gave no value for 2 more. The tests of the method as it's run here weren't blind: the calculation, and our rules for which values count, were refined after results on those cases had been seen, though nothing was fitted to them. Formation energies were checked only for 8 interstitial 3d metals in Si, and were 0.43 eV (16%) from measured ones on average, and mostly too low.", "formation_energies": "They are VASP's, and aren't shifted to our DFT code's, since no repeat in that code gave one. Only one of the host's elements is set by our DFT code's formation energy of the host. VASP's PAW files here are lighter, and on 247 binary compounds such files' formation energies differed from our DFT code's by 2% on average, but by up to 0.6 eV an ion in oxides."}, "values": {"stable_charges": null, "transition_levels": null, "formation_energy_with_fermi_level_at_valence_band_top_eV": null, "formation_energy_with_fermi_level_in_mid_gap_eV": null}}, "HSE06": {"method": {"name": "HSE06 supercell at one k-point, with the atoms relaxed from where r²SCAN left them after a search in PBEsol, and corrected for its size", "program": "Our DFT code, after the semilocal runs in VASP 6.6.1, with our own scripts for the search, the relaxations and the size correction", "known_error": "As it's run here, against 18 measured levels of s and p elements on a site (13 in Si or Ge), this method was 0.08 eV off on average, or 9% of the gap (36% at worst), and mostly too high, where guessing mid-gap is 32% off. That passed our mark. The tests of the method as it's run here weren't blind: the calculation, and our rules for which values count, were refined after results on those cases had been seen, though nothing was fitted to them."}, "values": {"stable_charges": null, "transition_levels": null}}, "DD-RSH-CAM": {"method": {"name": "DD-RSH-CAM supercell at one k-point, with the atoms relaxed from where r²SCAN left them after a search in PBEsol, and corrected for its size", "program": "Our DFT code, after the semilocal runs in VASP 6.6.1, with our own scripts for the search, the relaxations and the size correction", "known_error": "As it's run here, against 16 measured levels of s and p elements on a site (13 in Si or Ge), this method was 0.10 eV off on average, or 10% of the gap (42% at worst), and mostly too high, where guessing mid-gap is 31% off. That passed our mark. It gave no value for 2 more. The tests of the method as it's run here weren't blind: the calculation, and our rules for which values count, were refined after results on those cases had been seen, though nothing was fitted to them."}, "values": {"stable_charges": null, "transition_levels": null}}}, "agreement": "No functional gave this defect settled charges or levels, so there are none to compare. At a charge of +4 their spins differ, with a net moment of 0 μB in r²SCAN, 2 μB in HSE06 and 2 μB in DD-RSH-CAM.", "explaining_quantities": {"about": "These are for the first supercell, and the charges that came out stable, except those whose energy is only an estimate. Each functional relaxes from the last one's structure, and stops once it's predicted to gain under 8 meV more (16 in r²SCAN, after its first step), so distances may be a few hundredths of an Å off its own minimum, or still the last one's. One k-point can split bonds that should be equal, by as much as 6% for a soft centre in a narrow gap, and so a splitting of that size doesn't show a real distortion. A guest's move off its site may be false too. Orbitals are Kohn–Sham ones at the supercell's one k-point, which misses the band edges, and count from that functional's own valence-band top with no correction for the cell's charge, so they aren't transition levels. The nearest atoms needn't all be bonded.", "host_band_edges_on_r²SCAN's_structure_with_the_mean_potentials_aligned": {"r²SCAN": {"valence_band_top_eV": 0.0, "conduction_band_bottom_eV": 3.41}, "HSE06": {"valence_band_top_eV": -0.56, "conduction_band_bottom_eV": 3.61}}, "r²SCAN": {"moments_and_shares": "within VASP's atomic spheres", "nearest_atoms_of_the_replaced_atom_Å": {"O": [1.88, 1.88, 2.12, 2.12]}, "by_charge": {"+3": {"is_settled": false, "nearest_atoms_Å": {"O": [2.25, 2.27, 2.3, 2.35, 2.4, 2.41, 2.43]}, "guest_off_its_site_Å": 1.06, "largest_move_of_a_host_atom_Å": 2.0, "the_cell's_moment_μB": 1, "moment_on_the_guest_μB": -0.03, "highest_filled_orbital": {"eV": 0.25, "percent_on_the_guest": 2}, "lowest_empty_orbital": {"eV": 1.12, "percent_on_the_guest": 30}}, "0": {"is_settled": false, "nearest_atoms_Å": {"O": [2.09, 2.09, 2.17, 2.17]}, "guest_off_its_site_Å": 0.02, "largest_move_of_a_host_atom_Å": 0.27, "the_cell's_moment_μB": 0, "highest_filled_orbital": {"eV": 0.04, "percent_on_the_guest": 0}, "lowest_empty_orbital": {"eV": 0.98, "percent_on_the_guest": 35}}, "-1": {"is_settled": false, "nearest_atoms_Å": {"O": [2.19, 2.19, 2.27, 2.27]}, "guest_off_its_site_Å": 0.21, "largest_move_of_a_host_atom_Å": 0.23, "percent_of_the_trapped_carrier_on_the_guest": 35}, "-2": {"is_settled": false, "nearest_atoms_Å": {"O": [2.31, 2.31, 2.42, 2.42, 2.87, 2.87]}, "guest_off_its_site_Å": 0.4, "largest_move_of_a_host_atom_Å": 0.27, "the_cell's_moment_μB": 0, "highest_filled_orbital": {"eV": 0.19, "percent_on_the_guest": 24}, "lowest_empty_orbital": {"eV": 3.45, "percent_on_the_guest": 0}}}}, "HSE06": {"moments_and_shares": "Hirshfeld's and Voronoi's, in our DFT code", "nearest_atoms_of_the_replaced_atom_Å": {"O": [1.87, 1.87, 2.11, 2.11]}, "by_charge": {"+4": {"is_settled": false, "nearest_atoms_Å": {"O": [2.14, 2.16, 2.23, 2.24, 2.33, 2.36]}, "guest_off_its_site_Å": 1.28, "largest_move_of_a_host_atom_Å": 1.77, "the_cell's_moment_μB": 2, "moment_on_the_guest_μB": 0.01, "highest_filled_orbital": {"eV": 0.19, "percent_on_the_guest": 0}, "lowest_empty_orbital": {"eV": 2.14, "percent_on_the_guest": 23}}, "+3": {"is_settled": false, "nearest_atoms_Å": {"O": [2.19, 2.2, 2.28, 2.29, 2.34, 2.38, 2.38]}, "guest_off_its_site_Å": 1.07, "largest_move_of_a_host_atom_Å": 1.99, "the_cell's_moment_μB": 1, "moment_on_the_guest_μB": -0.01, "highest_filled_orbital": {"eV": 0.24, "percent_on_the_guest": 1}, "lowest_empty_orbital": {"eV": 2.12, "percent_on_the_guest": 28}}, "0": {"is_settled": false, "nearest_atoms_Å": {"O": [2.04, 2.04, 2.11, 2.11]}, "guest_off_its_site_Å": 0.08, "largest_move_of_a_host_atom_Å": 0.25, "the_cell's_moment_μB": 0, "highest_filled_orbital": {"eV": -0.03, "percent_on_the_guest": 0}, "lowest_empty_orbital": {"eV": 1.95, "percent_on_the_guest": 34}}, "-2": {"is_settled": false, "nearest_atoms_Å": {"O": [2.29, 2.29, 2.4, 2.4]}, "guest_off_its_site_Å": 0.38, "largest_move_of_a_host_atom_Å": 0.26, "the_cell's_moment_μB": 0, "highest_filled_orbital": {"eV": 0.16, "percent_on_the_guest": 25}, "lowest_empty_orbital": {"eV": 4.24, "percent_on_the_guest": 0}}}}, "DD-RSH-CAM": {"moments_and_shares": "Hirshfeld's and Voronoi's, in our DFT code", "nearest_atoms_of_the_replaced_atom_Å": {"O": [1.85, 1.85, 2.09, 2.09]}, "by_charge": {"+4": {"is_settled": false, "nearest_atoms_Å": {"O": [2.11, 2.13, 2.2, 2.23, 2.29, 2.35]}, "guest_off_its_site_Å": 1.35, "largest_move_of_a_host_atom_Å": 1.74, "the_cell's_moment_μB": 2, "moment_on_the_guest_μB": 0.01, "highest_filled_orbital": {"eV": 0.16, "percent_on_the_guest": 0}, "lowest_empty_orbital": {"eV": 3.1, "percent_on_the_guest": 29}}, "0": {"is_settled": false, "nearest_atoms_Å": {"O": [2.02, 2.03, 2.08, 2.08]}, "guest_off_its_site_Å": 0.1, "largest_move_of_a_host_atom_Å": 0.27, "the_cell's_moment_μB": 0, "highest_filled_orbital": {"eV": -0.1, "percent_on_the_guest": 0}, "lowest_empty_orbital": {"eV": 2.66, "percent_on_the_guest": 36}}, "-2": {"is_settled": false, "nearest_atoms_Å": {"O": [2.25, 2.25, 2.4, 2.4]}, "guest_off_its_site_Å": 0.38, "largest_move_of_a_host_atom_Å": 0.28, "the_cell's_moment_μB": 0, "highest_filled_orbital": {"eV": 0.11, "percent_on_the_guest": 27}, "lowest_empty_orbital": {"eV": 5.04, "percent_on_the_guest": 0}}}}}, "structure": {"host": {"relaxed_in": "r²SCAN", "relaxed_by": "our DFT code", "cell": {"a": 4.844, "c": 7.703}, "sites": [["Te", "4a", 0.0299, 0.0299, 0], ["O", "8b", 0.1388, 0.2619, 0.1841]], "starting_structure": "a measured one from the Crystallography Open Database"}, "defect_in_r²SCAN": {"supercell_vectors_Å": [[-9.689, 0.0, 0.0], [0.0, -9.689, 0.0], [-4.844, -4.844, 7.703]], "the_16_nearest_atoms_from_the_guest_by_charge_Å": {"+3, not settled": [["O", -0.7, 2.06, -0.57], ["O", 2.11, -0.67, 0.47], ["O", 1.43, 1.72, 0.53], ["O", 0.0, -0.51, -2.29], ["O", -0.53, -0.05, 2.34], ["O", -0.54, -2.31, -0.46], ["O", -2.31, -0.51, 0.55], ["O", 1.28, 2.09, 1.77], ["Te", -1.82, -2.0, -1.89], ["Te", -2.01, -1.77, 1.98], ["O", 1.23, -2.98, 1.53], ["O", -3.13, 1.29, -1.48], ["Te", 2.82, -1.68, 1.92], ["Te", 0.53, 0.61, -3.74], ["Te", -1.73, 2.84, -1.93], ["Te", 0.5, 0.48, 3.84]], "0, not settled": [["O", 1.13, 0.54, -1.67], ["O", 0.54, 1.12, 1.68], ["O", 1.52, -1.48, 0.45], ["O", -1.48, 1.53, -0.44], ["O", -0.8, -1.31, -2.25], ["O", -1.32, -0.8, 2.28], ["O", -1.3, -3.22, -0.45], ["O", -3.23, -1.3, 0.46], ["Te", 2.36, 2.09, -1.98], ["Te", 2.08, 2.36, 1.99], ["Te", -2.51, 2.11, -1.92], ["Te", 2.11, -2.51, 1.94], ["Te", -0.29, -0.27, -3.79], ["Te", -0.27, -0.29, 3.81], ["O", 3.47, 1.53, -0.54], ["O", 1.52, 3.47, 0.56]], "-1, not settled": [["O", 0.67, 1.27, 1.64], ["O", 1.27, 0.68, -1.65], ["O", 1.81, -1.29, 0.47], ["O", -1.3, 1.81, -0.46], ["O", -1.25, -0.68, 2.45], ["O", -0.67, -1.25, -2.45], ["O", -1.11, -3.03, -0.51], ["O", -3.04, -1.11, 0.51], ["Te", 2.16, 2.45, 1.95], ["Te", 2.45, 2.16, -1.95], ["Te", 2.31, -2.34, 1.93], ["Te", -2.35, 2.31, -1.93], ["Te", -0.11, -0.15, 3.88], ["Te", -0.14, -0.11, -3.88], ["Te", -2.27, -2.54, -1.92], ["Te", -2.55, -2.27, 1.92]], "-2, not settled": [["O", 0.8, 1.37, 1.67], ["O", 1.37, 0.8, -1.68], ["O", -1.16, 2.07, -0.45], ["O", 2.07, -1.16, 0.44], ["O", -0.54, -1.21, -2.55], ["O", -1.21, -0.54, 2.55], ["O", -0.99, -2.95, -0.55], ["O", -2.95, -0.99, 0.55], ["Te", -2.43, -2.14, 1.94], ["Te", -2.14, -2.43, -1.94], ["Te", 2.48, -2.2, 1.91], ["Te", -2.2, 2.48, -1.91], ["O", 1.27, -1.63, 3.25], ["O", -1.62, 1.27, -3.25], ["O", 0.86, -3.49, 1.4], ["O", -3.49, 0.86, -1.4]]}}}, "notes": {"on all the methods": ["Charges from +4 to −2 were calculated, in a supercell of 48 atoms whose images lie 9.7 Å apart. There, at one mean-value k-point, away from Γ, VASP relaxed 31 defect structures with PBEsol, and then, with r²SCAN, the best at each charge that the defect held. A relaxation stops, often at its first step in the second functional, once it is predicted to gain under 4 meV more in the first or 8 meV in the second (16 after its first step), and that gain is counted. One that runs out of steps may have up to 50 meV left. The size correction (after Kumagai and Oba) uses a static permittivity of 19 to 24 by axis.", "At a charge of +4 at least one starting structure didn't settle, or moved atoms too far out for this cell, and is left out. Spin–orbit coupling is left out, and could move a level in the 6p shell of Pb by half an eV or more, though hardly one in its 6s shell.", "Only the nearest neighbours are listed, so longer bonds may be left out.", "Every value leaves out spin–orbit coupling, which in r²SCAN narrows the host's gap by 0.09 eV (3%).", "The host was relaxed with its symmetry kept. On a coarser k-mesh that both codes took, VASP's gap with the supercell's PAW files differs from our DFT code's in HSE06 by +0.014 eV (+0.3%), and in DD-RSH-CAM by −0.061 eV (−1.2%). The conduction-band bottom is set by our DFT code's gap, so depths below it from VASP's cells would change by as much against VASP's own.", "DD-RSH-CAM's share of exact exchange comes from the electronic permittivity in r²SCAN, and wasn't made self-consistent. Fitted to the screening in the random-phase approximation on r²SCAN's bands, its inverse range is 1.34 Å⁻¹.", "The search can miss a lower structure. In the quickest 59 settled defects of a random sample, twelve further random starting structures at each charge that they held lowered the least energy at some Fermi level by over 0.1 eV in 8, in r²SCAN's first supercell, and by up to 1.3 eV (26% of that gap). This record's search had no such random structures.", "To scale any error here, 0.1 eV is 2.4% of this crystal's gap in HSE06. The tests and other runs of ours that the methods' notes cite mostly used earlier builds of the programs."], "on r²SCAN": ["At a charge of +4, HSE06's search found another spin lower, by up to 0.94 eV. That may not have been run or counted in r²SCAN, so its energy there may be too high, and a level wrong or missing.", "The band edges are HSE06's, by our DFT code, 4.2 eV apart, with the top placed by VASP. Aligned by the mean electrostatic potential, HSE06's valence-band top lies 0.56 eV below r²SCAN's, and its conduction-band bottom 0.20 eV above r²SCAN's, whose gap is 3.41 eV with the supercell's settings. Unless it is said below, a deep level stays put while those edges move, so its depth changes by that edge's shift.", "The defect's levels aren't settled, since at a charge of +4 a rearrangement reached the far half of the cell. Started from the same rearrangement, the perfect supercell gains nothing that matters in PBEsol, so the rearrangement is the defect's own, and reaches too far for this cell.", "The study goes on without counting those runs of the defect, so none of the numbers below is settled. As the Fermi level rises through the gap, the defect's charge goes from +3 to 0, then −1, then −2. (+3/0) lies 0.86 eV above the valence-band top and 3.30 eV below the conduction-band bottom. It takes more than one electron at once (negative U), and there the charge +2 lies 0.22 eV higher and +1 lies 0.31 eV higher. (0/−1) lies 1.10 eV above the valence-band top and 3.06 eV below the conduction-band bottom. (−1/−2) lies 1.24 eV above the valence-band top and 2.93 eV below the conduction-band bottom: its hole traps itself on a single Pb (one with 4 O neighbours). That comes from the closed shell's own orbital, counted from the band edge, which avoids the self-interaction that spreads such a carrier. This level moves with that edge, so HSE06's shift is no part of its depth. In our tests a carrier that spreads this far over its neighbours came out 0.2 to 0.3 eV too deep in a cell of the usual size.", "At a charge of −2, it has 4 O at 2.31 to 2.42 Å, where Te had 4 O at 1.88 to 2.13 Å, and lies 0.4 Å off the site. At a charge of 0, it has 4 O at 2.09 to 2.17 Å, where Te had 4 O at 1.88 to 2.13 Å. At a charge of +3, with one unpaired electron and 91% of the atoms' spin on two O, it has 7 O at 2.25 to 2.43 Å, where Te had 4 O at 1.88 to 2.13 Å (of which 1 O is now 3.02 Å away), and lies 1.1 Å off the site, and one O atom has moved 2.0 Å off its site, and two O have formed a bond of 1.30 Å. At a charge of −1 the defect has the trapped hole. 35% of its orbital is on one Pb, with 37% in all on four O nearby. The Pb's 4 bonds to O, of 2.31 to 2.42 Å, shorten by between 0.12 and 0.15 Å. The Pb moves 0.22 Å relative to those neighbours.", "Formation energy, not settled: −0.04 eV with the Fermi level in mid-gap (−0.81 eV at the valence-band top and −4.21 eV at the conduction-band bottom), with chemical potentials of zero.", "At a charge of −1 the defect can capture an electron from the conduction-band bottom, which frees 2.93 eV. Its luminescence isn't settled, since its levels aren't, so these numbers are only for information. The atoms then move, by 3.3 amu^½ Å in mass-weighted distance, and give 0.88 eV to phonons, so the emission peaks at 2.04 eV. Of that relaxation, 0.36 eV is the correction for the cell's size, mostly for the ions' polarisation beyond it. The motion and its forces are only those within the cell. By the forces that set off that motion, the phonons' mean energy is 60 meV, and so the Huang–Rhys factor is 15. That makes the band 0.54 eV wide at half its height in the cold, and 0.60 eV at 300 K. The two states' parabolas cross 1.2 eV up, which is the classical barrier to capture without light. Any error in HSE06's gap passes into these energies.", "These further numbers aren't settled. Another state at a charge of +4 isn't counted, since a rearrangement reached the far half of the cell. If it is counted, then by r²SCAN's own states, at +4, +3, +2, +1, 0, −1 and −2, without the trapped one, (+4/+3) lies 0.79 eV above the valence-band top.", "The formation energies count from the elements at 0 K, and not from a real growth, since a compound that limits that is held out so that predictions can be checked on it. So they don't tell how readily the defect forms, and may be below zero."], "on HSE06": ["The defect's levels aren't settled, since at a charge of +4 a rearrangement reached the far half of the cell. Started from the same rearrangement, the perfect supercell gains nothing that matters in PBEsol, so the rearrangement is the defect's own, and reaches too far for this cell. The study goes on without counting those runs of the defect, so none of the numbers below is settled.", "Our DFT code then relaxed the perfect cell and ten of the defect's structures in HSE06, on the same lattice. The perfect cell's atoms moved by up to 0.02 Å, which gained 0.09 eV, and the defect's structures were given the same moves beforehand. The valence-band top and the gap of 4.20 eV are HSE06's by our DFT code for the crystal's own cell, whose atoms were relaxed likewise, but on a k-mesh and with its symmetry kept. That widened the gap by 0.03 eV.", "At each structure's end our DFT code searched for a lower electronic state, with the net spin free. The atoms were held in that search, so it can miss a state that is lower only once they have moved. At a charge of +4 the state that counts is that search's, with two unpaired electrons, and lies 0.94 eV below the state with no net spin from which the search began, which is part of its gain on relaxing.", "As the Fermi level rises through the gap, the defect's charge goes from +4 to +3, then 0, then −2. (+4/+3) lies 0.71 eV above the valence-band top and 3.49 eV below the conduction-band bottom. (+3/0) lies 0.80 eV above the valence-band top and 3.40 eV below the conduction-band bottom. It takes more than one electron at once (negative U), and there the charge +2 lies 0.17 eV higher and +1 lies 0.06 eV higher. (0/−2) lies 1.02 eV above the valence-band top and 3.17 eV below the conduction-band bottom. It takes more than one electron at once, but there the charge −1 lies 0.04 eV higher, so near that a negative U isn't shown.", "Counting from the valence-band top, the study from r²SCAN's energies, in HSE06's gap of 4.17 eV on r²SCAN's structure, has (+3/0) at 0.86 eV; (0/−1) at 1.10 eV; (−1/−2) at 1.24 eV. That study's energy at a charge of −1 isn't plain r²SCAN's, whose self-interaction tends to spread a carrier. The trapped hole's energy is taken from its orbital, as calculated in the same structure without that carrier.", "At a charge of −2, it has 4 O at 2.29 to 2.40 Å, where Te had 4 O at 1.87 to 2.12 Å, and lies 0.4 Å off the site. At a charge of 0, it has 4 O at 2.04 to 2.11 Å, where Te had 4 O at 1.87 to 2.12 Å. At a charge of +3, with one unpaired electron and 94% of the atoms' spin on two O, it has 7 O at 2.19 to 2.38 Å, where Te had 4 O at 1.87 to 2.12 Å (of which 1 O is now 2.99 Å away), and lies 1.1 Å off the site, and one O atom has moved 2.0 Å off its site, and two O have formed a bond of 1.28 Å. At a charge of +4, with two unpaired electrons and 92% of the atoms' spin on two O, it has 6 O at 2.14 to 2.36 Å, where Te had 4 O at 1.87 to 2.12 Å (of which 2 O are now 2.73 to 2.98 Å away), and lies 1.3 Å off the site, and one O atom has moved 1.8 Å off its site, and two O have formed a bond of 1.20 Å.", "The defect's own relaxation in HSE06 gained 1.15 eV at +4, 0.10 eV at +3, 0.04 eV at +2, 0.15 eV at +1, 0.05 eV at 0, 0.02 eV at −1 and 0.01 eV at −2. With self-interaction taken out, the study in r²SCAN traps a hole 1.24 eV from the valence-band top, at a charge of −1. Methods can differ by half an eV or more on such a carrier, even on one structure.", "At a charge of 0 the defect can capture an electron from the conduction-band bottom, which frees 3.13 eV. Its luminescence isn't settled, since its levels aren't, so these numbers are only for information. The atoms then move, by 4.7 amu^½ Å in mass-weighted distance, and give 1.17 eV to phonons, so the emission peaks at 1.96 eV. Of that relaxation, 0.35 eV is the correction for the cell's size, mostly for the ions' polarisation beyond it. The motion and its forces are only those within the cell. By the forces that set off that motion, the phonons' mean energy is 62 meV, and so the Huang–Rhys factor is 19. That makes the band 0.64 eV wide at half its height in the cold, and 0.70 eV at 300 K. The two states' parabolas cross 0.82 eV up, which is the classical barrier to capture without light. Any error in HSE06's gap passes into these energies. This capture is at the level (0/−1), 1.07 eV above the valence-band top and 3.13 eV below the conduction-band bottom. That isn't among the levels above, since the state at a charge of −1 misses being stable by 0.04 eV where it comes nearest. In that state, with one unpaired electron and 35% of the atoms' spin on one Pb, it has 4 O at 2.15 to 2.25 Å, where Te had 4 O at 1.87 to 2.12 Å.", "These further numbers aren't settled. Another state at a charge of +4 isn't counted, since a rearrangement reached the far half of the cell before the hybrid's own relaxation. If it is counted, then by HSE06's own states, at +4, +3, +2, +1, 0, −1 and −2, (+4/0) lies 0.81 eV above the valence-band top."], "on DD-RSH-CAM": ["The defect's levels aren't settled, since at a charge of +4 a rearrangement reached the far half of the cell. Started from the same rearrangement, the perfect supercell gains nothing that matters in PBEsol, so the rearrangement is the defect's own, and reaches too far for this cell. The study goes on without counting those runs of the defect, so none of the numbers below is settled.", "Our DFT code then relaxed the perfect cell and ten of the defect's structures in DD-RSH-CAM, on the same lattice. The perfect cell's atoms moved by up to 0.05 Å, which gained 0.74 eV, and the defect's structures were given the same moves beforehand. The valence-band top and the gap of 4.97 eV are DD-RSH-CAM's by our DFT code for the crystal's own cell, whose atoms were relaxed likewise, but on a k-mesh and with its symmetry kept. That widened the gap by 0.08 eV. DD-RSH-CAM's share of exact exchange falls from 100% at short range to 20% at long range, which is the inverse of the crystal's electronic permittivity, and is half way between at 0.4 Å.", "At each structure's end our DFT code searched for a lower electronic state, with the net spin free. The atoms were held in that search, so it can miss a state that is lower only once they have moved. At a charge of +4 the state that counts is that search's, with two unpaired electrons, and lies 1.30 eV below the state with no net spin from which the search began, which is part of its gain on relaxing.", "As the Fermi level rises through the gap, the defect's charge goes from +4 to 0, then −2. (+4/0) lies 1.29 eV above the valence-band top and 3.68 eV below the conduction-band bottom. It takes more than one electron at once (negative U), and there the charge +3 lies 0.13 eV higher, +2 lies 0.20 eV higher and +1 lies 0.06 eV higher. (0/−2) lies 1.40 eV above the valence-band top and 3.57 eV below the conduction-band bottom. It takes more than one electron at once, but there the charge −1 lies 0.02 eV higher, so near that a negative U isn't shown.", "Counting from the valence-band top, the study from r²SCAN's energies, in HSE06's gap of 4.2 eV, has (+3/0) at 0.86 eV; (0/−1) at 1.10 eV; (−1/−2) at 1.24 eV. That puts (+3/0) 3.30 eV, (0/−1) 3.06 eV and (−1/−2) 2.93 eV below HSE06's conduction-band bottom. That study's energy at a charge of −1 isn't plain r²SCAN's, whose self-interaction tends to spread a carrier. The trapped hole's energy is taken from its orbital, as calculated in the same structure without that carrier.", "At a charge of −2, it has 4 O at 2.25 to 2.40 Å, where Te had 4 O at 1.85 to 2.10 Å, and lies 0.4 Å off the site. At a charge of 0, it has 4 O at 2.02 to 2.08 Å, where Te had 4 O at 1.85 to 2.10 Å. At a charge of +4, with two unpaired electrons and 95% of the atoms' spin on two O, it has 6 O at 2.11 to 2.35 Å, where Te had 4 O at 1.85 to 2.10 Å (of which 2 O are now 2.80 to 3.04 Å away), and lies 1.3 Å off the site, and one O atom has moved 1.7 Å off its site, and two O have formed a bond of 1.18 Å.", "The defect's own relaxation in DD-RSH-CAM gained 1.98 eV at +4, 0.24 eV at +3, 0.08 eV at +2, 0.22 eV at +1, 0.10 eV at 0, 0.03 eV at −1 and 0.04 eV at −2. With self-interaction taken out, the study in r²SCAN traps a hole 1.24 eV from the valence-band top, at a charge of −1. Methods can differ by half an eV or more on such a carrier, even on one structure.", "At a charge of 0 the defect can capture an electron from the conduction-band bottom, which frees 3.55 eV. Its luminescence isn't settled, since its levels aren't, so these numbers are only for information. The atoms then move, by 4.9 amu^½ Å in mass-weighted distance, and give 1.23 eV to phonons, so the emission peaks at 2.31 eV. Of that relaxation, 0.37 eV is the correction for the cell's size, mostly for the ions' polarisation beyond it. The motion and its forces are only those within the cell. By the forces that set off that motion, the phonons' mean energy is 63 meV, and so the Huang–Rhys factor is 20. That makes the band 0.65 eV wide at half its height in the cold, and 0.71 eV at 300 K. The two states' parabolas cross 1.1 eV up, which is the classical barrier to capture without light. Any error in DD-RSH-CAM's gap passes into these energies. This capture is at the level (0/−1), 1.42 eV above the valence-band top and 3.55 eV below the conduction-band bottom. That isn't among the levels above, since the state at a charge of −1 misses being stable by 0.02 eV where it comes nearest. In that state, with one unpaired electron and 38% of the atoms' spin on one Pb, it has 4 O at 2.11 to 2.23 Å, where Te had 4 O at 1.85 to 2.10 Å.", "These further numbers aren't settled. Another state at a charge of +4 isn't counted, since a rearrangement reached the far half of the cell before the hybrid's own relaxation. If it is counted, then by DD-RSH-CAM's own states, at +4, +3, +2, +1, 0, −1 and −2, (+4/0) lies 1.32 eV above the valence-band top."]}, "run_times": ["HSE06 single point, with a search for lower states, in our DFT code, 2 runs (48 atoms): 151 to 178 s each on 8 vCPUs (AMD EPYC).", "HSE06 relaxation, with a search for lower states, in our DFT code, 12 runs (48 atoms): 140 to 1,309 s each on 8 vCPUs (AMD EPYC, Intel Xeon).", "HSE06 band edges of the host in our DFT code (12 atoms): 13 s on 16 vCPUs (AMD EPYC).", "HSE06 relaxation of the host's own cell in our DFT code (12 atoms): 64 s on 8 vCPUs (Intel Xeon).", "HSE06 band edges of the host in our DFT code (12 atoms): 73 s on 8 vCPUs (Intel Xeon).", "DD-RSH-CAM single point, with a search for lower states, in our DFT code, 2 runs (48 atoms): 201 to 329 s each on 8 vCPUs (AMD EPYC).", "DD-RSH-CAM relaxation, with a search for lower states, in our DFT code, 12 runs (48 atoms): 189 to 4,605 s each on 8 vCPUs (AMD EPYC, Intel Xeon).", "DD-RSH-CAM band edges of the host in our DFT code (12 atoms): 32 s on 16 vCPUs (AMD EPYC).", "DD-RSH-CAM relaxation of the host's own cell in our DFT code (12 atoms): 380 s on 8 vCPUs (Intel Xeon).", "DD-RSH-CAM band edges of the host in our DFT code (12 atoms): 66 s on 8 vCPUs (AMD EPYC)."]}